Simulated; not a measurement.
{"formula": "Dy6Ni2Ga", "space_group": "Immm", "property": "plasma frequency and Fermi velocity", "method": {"name": "r²SCAN", "program": "Our DFT code and BoltzTraP2 26.3.1", "known_error": "In our tests on 28 metals, its plasma frequencies missed the measured ones by 13% in the median and were mostly too high, most of all in the magnets Fe and FeSn, at 1.7 and 2.6 times the measured."}, "notes": ["BoltzTraP2 interpolated the bands from 4331 irreducible k-points. The sums over the Fermi surface are at 300 K, without spin–orbit coupling. The plasma frequency is Drude's, unscreened. All electrons are taken to have one mean free path λ, which isn't calculated. Correlations that make electrons heavier are left out.", "The remaining notes are on the crystal's structure and ground state.", "Dy is calculated as trivalent, with its 4f electrons held in the core, so their moment and levels are left out. Its PAW file is pslibrary's, regenerated with an added f projector that was set by agreement with VASP."], "structure": {"cell": {"a": 9.201, "b": 9.587, "c": 9.855}, "sites": [["Dy", "8l", 0, 0.304, 0.234], ["Dy", "8m", 0.1929, 0, 0.1725], ["Dy", "8n", 0.2861, 0.3208, 0], ["Ni", "4g", 0, 0.1503, 0], ["Ni", "4i", 0, 0, 0.3775], ["Ga", "2b", 0, 0.5, 0.5], ["Ga", "2d", 0.5, 0, 0.5]], "relaxed_in": "r²SCAN", "starting_structure": "a calculated one from the Materials Project"}, "values": {"plasma_frequency_eV": 1.88, "rms_fermi_velocity_1e5_m_per_s": 1.97, "resistivity_times_mean_free_path_1e-16_ohm_m2": 30.3, "lowest_plasma_frequency_eV": 1.55, "highest_plasma_frequency_eV": 2.15, "resistivity_times_mean_free_path_along_best_axis_1e-16_ohm_m2": 23.7, "resistivity_times_mean_free_path_along_worst_axis_1e-16_ohm_m2": 42.7}, "ground_state": {"method": "r²SCAN", "program": "our DFT code", "energy_above_hull_meV_per_atom": 4, "magnetic_order_without_4f_moments": "none"}, "notes_on_the_results": {"notes": ["The plasma frequency is 2.15 eV along a, 1.88 along c and 1.55 along b, with a root mean square of 1.88. On their own k-mesh, these sums have 0.84 states per eV and atom at the Fermi level.", "The resistivity times λ is 23.7 × 10⁻¹⁶ Ω m² along a, 29.9 along c and 42.7 along b, with a harmonic mean of 30.3."]}, "run_times": {"this_property": ["Our DFT code, r²SCAN single point with band energies, 16 runs (18 atoms, 96 k-points): from 15 s (bands at 38 k-points) to 1.8 min (bands at 866 k-points) on 16 vCPUs (AMD EPYC), summing to 17 min.", "BoltzTraP2, band interpolation and Boltzmann transport, 5 runs (18 atoms): from 3 s (10 bands, 38 irreducible k-points) to 19 s (11 bands, 1,530 irreducible k-points) on 4 vCPUs (AMD EPYC), summing to 35 s.", "BoltzTraP2, band interpolation and Boltzmann transport (18 atoms, 11 bands, 4,331 irreducible k-points): 69 s on 32 vCPUs (AMD EPYC).", "Together these used 5.3 vCPU-hours."]}}